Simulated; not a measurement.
{"formula": "Y3VCo8", "space_group": "R3m", "property": "magnetocrystalline anisotropy and orbital moments", "method": {"name": "r²SCAN with spin–orbit coupling, in the projected form, by second variation, summed by tetrahedra, without the spins' canting", "program": "dft", "known_error": "On 20 ferromagnetic metals in our tests, given their measured structures and orders, it had the measured easy direction for 16 and the anisotropy constant within a factor of two for 10, but another order can reverse its sign. r²SCAN has no unique form for spins that can tilt. On 60 random magnets with small cells, in the DFT code but with smearing, older PAW data and coarser k-meshes, the spin–orbit part in its multicollinear form, which we trust less, differed from the projected form's by a median of 21%, and had the other sign for 6."}, "notes": ["The anisotropy field is 2K/M, the magnetic hardness is √(K/μ₀M²), and the bound on the energy product is for a coercivity as large as that field.", "The anisotropy is for 0 K, and includes the dipolar energy. We haven't tested the orbital moments against measurements.", "The remaining notes are on the crystal's structure and ground state.", "r²SCAN puts the magnetic metals Cr, Fe and Co too low in energy beside many of their compounds, so one that has been made can seem unstable, most of all where that element is among its competing phases.", "r²SCAN can give a metal moments that are too large, or that the real one lacks, and can choose the wrong order."], "values": {"anisotropy_constant_MJ_per_m3": 1.0, "anisotropy_energy_meV_per_magnetic_atom": 0.12, "easy_axis": "c", "direction_is_clear_of_the_k_point_error": true, "anisotropy_field_T": 4.3, "magnetic_hardness_parameter": 1.92, "bound_on_the_energy_product_kJ_per_m3": 68, "spin_magnetisation_T": 0.58, "orbital_moments_μB": {"spins along c": {"Y1": -0.014, "Y2": -0.023, "Y3": -0.017, "V": -0.042, "Co1": 0.081, "Co2": 0.103, "Co3": 0.089, "Co4": 0.079}, "spins along a": {"Y1": -0.014, "Y2": -0.016, "Y3": -0.013, "V": -0.02, "Co1": 0.077, "Co2": 0.08, "Co3": 0.082, "Co4": 0.076}}}, "structure": {"cell": {"a": 5.123, "c": 23.7}, "sites": [["Y", "3a", 0, 0, 0], ["Y", "3a", 0, 0, 0.1416], ["Y", "3a", 0, 0, 0.2838], ["V", "3a", 0, 0, 0.469], ["Co", "3a", 0, 0, 0.6376], ["Co", "3a", 0, 0, 0.8119], ["Co", "9b", 0.1652, 0.8348, 0.5557], ["Co", "9b", 0.1747, 0.8253, 0.3924]], "relaxed_in": "r²SCAN", "starting_structure": "a calculated one from the Materials Project"}, "ground_state": {"method": "r²SCAN", "program": "dft", "energy_above_hull_meV_per_atom": 85, "magnetic_order": "ferrimagnetic"}, "notes_on_the_results": {"notes": ["In the calculated order, spins are parallel out to 2.36 Å, and opposed in all of the Co4–V pairs at 2.39 Å and in none of the Co1–Co3 pairs at 2.43 Å. An element's sites are numbered as they come in the structure. The real crystal's pattern can be another.", "Spin–orbit coupling is added to the collinear state by second variation. In r²SCAN the spin moments within atomic spheres are Y1 −0.25, Y2 −0.21, Y3 −0.25, V −1.26, Co1 1.87, Co2 1.89, Co3 1.62, Co4 1.49 μB. The magnetic atoms are taken to be those of V, Co1, Co2, Co3 and Co4.", "The easy axis is c. Spins at right angles to it, along a, cost 0.124 meV per magnetic atom more, so K = 1.00 MJ/m³, to within about 0.05 from the k-points and how they are summed.", "In meV per magnetic atom, the energy along a less that along c is made of +0.123 from spin–orbit coupling in second variation with smearing, +0.001 from removing the smearing and +0.000 from the dipolar fields between the atoms (without a sample's shape). Half the change in each element's spin–orbit energy is Y +0.016, V +0.000, Co +0.106. That splits what two elements cause together equally between them, and would add up to the first part if second order were exact.", "Orbital moments are means over a site's atoms, projected on orthogonalised (Löwdin) atomic orbitals, in second variation, and positive where parallel to the atom's spin.", "The dipolar part is summed over the spin density of the run without spin–orbit coupling. It leaves out each atom's field on itself, taking an atom to be all the points that lie nearest to it. With touching spheres as the atoms, it would be −0.001 meV per magnetic atom, in place of +0.000.", "In its projected form, r²SCAN sees the spin density only along the direction that is being tested, so a tilt of the spins away from that direction has no exchange field. Symmetry lets the spins cant when they lie along some of these directions. The projected form leaves out the energy of that canting, which can exceed the whole anisotropy, and reverse its sign.", "The finest k-mesh has 2,048 points. The directions' energies are summed on it by tetrahedra, which have no smearing but converge more slowly with the k-mesh. The density, the spin and orbital moments and the elements' shares have a Gaussian smearing of 0.1 eV. The PAW data and the cutoff, of 561 eV, are the defaults of the DFT code."]}, "run_times": {"this_property": ["r²SCAN single point (12 atoms, 256 k-points, spin-polarised): 74 s on 4 vCPUs (Intel Xeon).", "NumPy and SciPy, dipolar sum over the spin density: 9 s on 4 vCPUs (Intel Xeon).", "r²SCAN single point with force-theorem magnetic anisotropy, continued from the converged state (12 atoms, 256 k-points, 2,048-point k-mesh for the non-self-consistent bands, spin-polarised): 10 min on 4 vCPUs (Intel Xeon).", "Together these used 47 vCPU-minutes."]}}